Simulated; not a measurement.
{"formula": "C11H10O4", "space_group": "P-1", "property": "spin–orbit splittings at the band edges", "method": {"name": "r²SCAN with spin–orbit coupling", "program": "dft", "known_error": "In our tests on 11 semiconductors with no atom heavier than tellurium, r²SCAN's split-off energies were typically 5% under the measured ones (in Carrier and Wei, arXiv:cond-mat/0403409), while its gaps are usually too narrow, and its spin splittings have had only one test against measurement (Sakano et al., arXiv:1205.3005)."}, "notes": ["The bands, and so the gap, were made self-consistent with spin–orbit coupling, with no atom moved.", "The crystal has an inversion, which with time reversal keeps every level twofold, so no band's spins are split.", "Coordinates of k are in the reciprocal axes of the conventional cell.", "The remaining notes are on the crystal's structure and ground state.", "In a crystal of molecules, the gap in r²SCAN+rVV10 was typically 35 to 45% narrower than by G₀W₀ in our tests."], "values": {"r²SCAN_gap_without_the_coupling_eV": 2.77, "r²SCAN_gap_with_the_coupling_eV": 2.77, "valence_top_at": "zone-boundary point k = (0, 0, 0.5)", "conduction_bottom_at": "zone-boundary point k = (0.5, 0, 0)", "valence_spin_splitting_meV": 0, "valence_spin_splitting_coefficient_α_eV_Å": 0, "conduction_spin_splitting_meV": 0, "conduction_spin_splitting_coefficient_α_eV_Å": 0}, "structure": {"cell": {"a": 6.585, "b": 7.491, "c": 10.231, "alpha": 73.99, "beta": 84.14, "gamma": 74.09}, "sites": [["C", "2i", -0.0203, 0.2678, 0.456], ["C", "2i", 0.1772, 0.2676, 0.476], ["C", "2i", 0.2091, 0.1144, 0.9048], ["C", "2i", 0.2116, 0.1735, 0.1306], ["C", "2i", 0.2315, -0.0183, 0.8276], ["C", "2i", 0.2469, 0.0426, 0.0454], ["C", "2i", 0.2899, 0.7865, 0.8873], ["C", "2i", 0.2868, 0.1529, 0.6029], ["C", "2i", 0.3083, 0.844, 0.1043], ["C", "2i", 0.3299, 0.7164, 0.0262], ["C", "2i", 0.304, 0.3834, 0.3758], ["H", "2i", 0.0975, 0.643, 0.6373], ["H", "2i", 0.1087, 0.8173, 0.4694], ["H", "2i", 0.1216, 0.3697, 0.9175], ["H", "2i", 0.2434, 0.1077, 0.2395], ["H", "2i", 0.2108, 0.4701, 0.2875], ["H", "2i", 0.2984, 0.6886, 0.825], ["H", "2i", 0.3368, 0.7943, 0.2125], ["H", "2i", 0.3699, 0.5633, 0.0716], ["H", "2i", 0.3582, 0.4767, 0.4222], ["H", "2i", 0.4459, 0.2882, 0.343], ["O", "2i", 0.1474, 0.3017, 0.8443], ["O", "2i", 0.1458, 0.3493, 0.0876], ["O", "2i", 0.1676, 0.0491, 0.694], ["O", "2i", 0.4646, 0.1487, 0.6262]], "relaxed_in": "r²SCAN+rVV10", "starting_structure": "a measured one from the Crystallography Open Database"}, "ground_state": {"method": "r²SCAN+rVV10", "program": "dft", "energy_above_hull_meV_per_atom": 245, "magnetic_order": "none"}, "notes_on_the_results": {"notes": ["Without the coupling, neither edge is a threefold level that lies clear of the other bands, so no split-off energy is given.", "The remaining notes are on the crystal's structure and ground state.", "Its volume ends 6% smaller than in the measured structure from which it began. The calculation leaves out thermal and zero-point expansion."]}, "run_times": {"this_property": ["r²SCAN single point, 2 runs (50 atoms): 6 s (24 k-points) and 21 s (90 k-points) on 16 vCPUs (Intel Xeon).", "r²SCAN single point with band energies, 2 runs (50 atoms, 24 k-points): 10 s (bands at 44 k-points) and 24 s (bands at 118 k-points) on 16 vCPUs (Intel Xeon).", "r²SCAN+SOC single point with band energies (50 atoms, 24 k-points, with a search for the band edges over many further k-points): 30 s on 16 vCPUs (Intel Xeon).", "Together these used 24 vCPU-minutes."]}}